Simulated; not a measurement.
{"formula": "Gd3Mn2C6", "space_group": "P6_3/m", "property": "relaxed structure and formation energy", "method": {"name": "r²SCAN", "program": "dft", "known_error": "On magnetic metals in our tests, it missed measured formation enthalpies by 0.08 eV per atom and volumes by 2% on average. Its competing phases and elements may have used one too. Put on one zero, their energies agreed within 0.13 meV per atom in nine of ten, but about one magnetic run in fifty ended in another state."}, "notes": ["A learned potential took the relaxation's first steps, and DFT finished it. No distortion of lower symmetry was looked for, except any that an order of spins or orbitals brings, so the crystal may be unstable against one.", "The hull is built from a list of measured and predicted phases of these elements, in the same method. Most of those were relaxed by a learned potential and then loosely by DFT, which in a few left the potential's cell as it was.", "In our tests the cohesive energies of 22 transition metals missed by 0.4 eV per atom on average, and a compound carries its elements' errors in proportion.", "The states at the Fermi level are averaged over about 0.1 eV.", "A label such as Mn1 counts that element's sites, in the structure's order.", "Our list of phases has no other structure of this formula, so none was compared.", "r²SCAN can give a metal moments that are too large, or that the real one lacks, and can choose the wrong order."], "values": {"formation_energy_eV_per_atom": -0.321, "energy_above_hull_meV_per_atom": 9, "cohesive_energy_eV_per_atom": 6.16, "band_gap_eV": 0.0, "states_at_fermi_level_per_eV_per_atom": 0.22, "unenhanced_sommerfeld_coefficient_mJ_per_K2_per_mol_of_atoms": 0.52, "density_g_per_cm3": 7.47, "volume_Å3_per_atom": 13.21, "magnetic_order": "ferrimagnetic", "kind_of_order_is_decided_in_this_method": true, "net_moment_μB_per_formula_unit": 18.16, "dimensions_of_bonding": 3, "is_polar": false, "nearest_neighbours_Å": {"C–C": 1.36, "Mn–C": 1.84, "Gd–C": 2.49}, "neighbours": {"Gd": "8 C at 2.49 to 2.84 Å, 5 Mn (1 at 3.09, 2 at 3.15 and 2 at 3.38 Å) and 2 Gd at 3.66 Å [1 more C at 3.35 Å]", "Mn1": "6 C at 2.14 Å, 2 Mn at 2.52 Å and 6 Gd at 3.15 Å [MnC₆ octahedron]", "Mn2": "3 C at 1.84 Å and 9 Gd (3 at 3.09 and 6 at 3.38 Å)", "C1": "1 C at 1.36 Å, 2 Mn at 2.14 Å and 4 Gd (1 at 2.49, 1 at 2.54 and 2 at 2.78 Å)", "C2": "1 C at 1.36 Å, 1 Mn at 1.84 Å (C–C–Mn 163°) and 4 Gd (1 at 2.54, 2 at 2.57 and 1 at 2.84 Å)"}, "lowest_mixture_of_other_formulas": [{"formula": "GdMnC2", "space_group": "Amm2", "share_of_atoms": 0.727, "formation_energy_eV_per_atom": -0.326, "structure_is_by_analogy": true}, {"formula": "GdC2", "space_group": "Immm", "share_of_atoms": 0.273, "formation_energy_eV_per_atom": -0.339, "structure_is_from": "our own calculations"}], "energy_above_that_mixture_meV_per_atom": 9}, "structure": {"cell": {"a": 8.151, "c": 5.05}, "sites": [["Gd", "6h", 0.3828, 0.0681, 0.25], ["Mn", "2b", 0, 0, 0], ["Mn", "2c", "1/3", "2/3", 0.25], ["C", "6h", 0.0376, 0.8091, 0.25], ["C", "6h", 0.1374, 0.7171, 0.25]], "relaxed_in": "r²SCAN", "before_relaxation": {"source": "a calculated one from the Materials Project", "space_group": "P6_3/m", "cell": {"a": 8.139, "c": 5.042}, "sites": [["Gd", "6h", 0.3824, 0.0676, 0.25], ["Mn", "2b", 0, 0, 0], ["Mn", "2c", "1/3", "2/3", 0.25], ["C", "6h", 0.036, 0.8067, 0.25], ["C", "6h", 0.1397, 0.7169, 0.25]]}}, "notes_on_the_results": {"notes": ["Through its 8 C, Gd shares faces with 4 Gd and 2 Mn, edges with 4 Gd and 1 Mn, and corners with 4 Gd and 4 Mn. Through its 6 C, Mn1 shares faces with 6 Gd and 2 Mn, and corners with 6 Gd. Through its 3 C, Mn2 shares edges with 3 Gd, and corners with 6 Gd.", "The formation energy is relative to ferromagnetic hcp Gd, antiferromagnetic δ-Mn (lower in r²SCAN than its usual form) and graphite.", "The relaxed crystal is itself among the listed phases, one from the Materials Project, and the Materials Project or the COD lists a sample in its space group."]}, "run_times": {"relaxation_and_ground_state": ["The learned potential PET-OMat, first guess at the structure, which DFT may not use (22 atoms): 12 s on 4 vCPUs (AMD EPYC).", "r²SCAN single point, 2 runs (22 atoms, 45 k-points, spin-polarised): 27 to 37 s each on 4 vCPUs (AMD EPYC).", "r²SCAN single point, 35 runs (spin-polarised): from 13 s to 83 s (both of those: 22 atoms, 175 k-points, light settings) on 16 vCPUs (AMD EPYC), summing to 22 min.", "r²SCAN relaxation, 4 runs (22 atoms, 200 k-points, spin-polarised): from 30 s (6 steps) to 6.0 min (9 steps) on 16 vCPUs (AMD EPYC), summing to 7.6 min.", "r²SCAN single point, 48 runs (spin-polarised, light settings): from 33 s to 5.6 min (both of those: 22 atoms, 175 k-points) on 16 vCPUs (AMD EPYC), summing to 1.8 h.", "r²SCAN single point (22 atoms, 175 k-points, spin-polarised, light settings): 5.1 min on 32 vCPUs (AMD EPYC).", "r²SCAN single point with band energies (22 atoms, 360 k-points, bands at 108 k-points, spin-polarised): 48 s on 16 vCPUs (AMD EPYC).", "Together these used 40 vCPU-hours."]}}